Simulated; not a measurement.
{"formula": "Tb4N2Se3", "space_group": "C2/m", "property": "lattice thermal conductivity", "of": {"temperature_K": 600}, "method": {"name": "the phonons' Boltzmann equation with three-phonon, four-phonon and isotope scattering, and wave-like tunnelling between branches, on forces from r²SCAN", "program": "Our DFT code, phono3py 4.13 and FourPhonon 1.3, with our own scripts for the force constants", "known_error": "In our test of r²SCAN near 300 K on 44 crystals that are bonded in three dimensions, it lay typically 13% above single crystals' measured values and 50% above polycrystals', and one in ten was off by a factor of 2."}, "notes": ["The conductivity is a mean over directions, for the perfect lattice as it is at 0 K, whether or not that survives to this temperature.", "The force constants were fitted to the forces in 158 randomly displaced supercells, with Born charges found by perturbation theory in our DFT code with r²SCAN.", "The strongest bonds set the cubic forces' share, which says little of a loosely held atom.", "The carriers' medians are weighted by the heat that each mode carries, and that of the free path needn't be the product of the other two. These medians follow whichever modes still carry the heat, so more scattering can raise them.", "Branches are counted from the lowest at each wavevector.", "The phonons' mesh has 1,050 wavevectors, and a listed mode's share of the heat is that of all its equivalent wavevectors together. The modes nearest Γ also stand for the longer waves that the mesh misses, so their shares, and those of the lowest frequencies, depend on the mesh. The four-phonon rates are sampled at random, so the lifetime and share of a mode that is scattered mostly that way can be far off.", "Tunnelling between branches is in the conductivity, and is left out of the shares of the heat and of the medians.", "The 4f levels of Tb, which scatter phonons and hold heat in a real crystal, are left out.", "An element's sites are numbered in the order in which the structure lists them.", "Wavevectors q are in the reciprocal axes of the conventional cell.", "Our tests of these vibrations against measurement had no crystal with a partly filled 4f shell in the core.", "The remaining notes are on the crystal's structure and ground state.", "Tb is calculated as trivalent, with its 4f electrons held in the core, so their moment and levels are left out. Its PAW file is pslibrary's, regenerated with an added f projector that was set by agreement with VASP.", "The gap in r²SCAN is typically 20 to 30% too narrow, by our tests."], "caution": "The crystal's structure or ground state is in some doubt; see the notes after the results.", "values": {"conductivity_W_per_m_K": 2.4, "conductivity_by_axis_W_per_m_K": {"a": 1.9, "b": 3.3, "c": 2.1}, "principal_conductivities_W_per_m_K": [1.7, 2.1, 3.3], "isotopically_pure_conductivity_W_per_m_K": 2.4, "conductivity_in_100_nm_grains_W_per_m_K": 1.8, "conductivity_by_axis_within_one_100_nm_grain_W_per_m_K": {"a": 1.4, "b": 2.6, "c": 1.5}, "frequency_below_which_heat_is_carried_in_100_nm_grains_cm-1": {"50%": 59, "90%": 349}, "percent_of_heat_by_the_lowest_three_branches_in_100_nm_grains": 57, "lattice_thermal_diffusivity_mm2_per_s": 1.4, "isochoric_heat_capacity_MJ_per_m3_K": 1.73, "heat_carriers": {"median_free_path_nm": 16, "median_speed_km_per_s": 2.1, "median_lifetime_ps": 7.3, "percent_of_heat_capacity_that_carries_half_the_heat": 1.6}, "frequency_below_which_heat_is_carried_cm-1": {"50%": 49, "90%": 174}, "percent_of_heat_by_frequency_cm-1": {"0 to 50": 52, "50 to 100": 26, "100 to 150": 10, "150 to 200": 3, "200 to 250": 1, "250 to 300": 0, "300 to 350": 0, "350 to 400": 2, "400 to 450": 2, "over 450": 4}, "percent_of_heat_by_branch": {"1": 27, "2": 21, "3": 18, "4": 3, "5": 2, "6": 2, "7 to 27": 26}, "modes_that_carry_the_most_heat": [{"branch": 2, "at": "q = (1/5, 1/15, −1/7)", "equivalent_wavevectors": 4, "frequency_cm-1": 19, "speed_km_per_s": 2.4, "lifetime_ps": 96, "percent_of_heat": 3.0}, {"branch": 1, "at": "q = (1/5, 0, −1/7)", "equivalent_wavevectors": 2, "frequency_cm-1": 10, "speed_km_per_s": 2.2, "lifetime_ps": 170, "percent_of_heat": 2.5}, {"branch": 3, "at": "q = (1/5, 0, −1/7)", "equivalent_wavevectors": 2, "frequency_cm-1": 24, "speed_km_per_s": 4.4, "lifetime_ps": 37, "percent_of_heat": 2.0}, {"branch": 1, "at": "q = (1/5, 1/15, −1/7)", "equivalent_wavevectors": 4, "frequency_cm-1": 17, "speed_km_per_s": 2.2, "lifetime_ps": 71, "percent_of_heat": 1.9}, {"branch": 1, "at": "q = (0, 1/15, 0)", "equivalent_wavevectors": 2, "frequency_cm-1": 13, "speed_km_per_s": 2.3, "lifetime_ps": 100, "percent_of_heat": 1.9}, {"branch": 3, "at": "q = (0, 1/15, 0)", "equivalent_wavevectors": 2, "frequency_cm-1": 26, "speed_km_per_s": 4.6, "lifetime_ps": 26, "percent_of_heat": 1.8}, {"branch": 3, "at": "q = (1/5, 1/15, 0)", "equivalent_wavevectors": 4, "frequency_cm-1": 36, "speed_km_per_s": 4.2, "lifetime_ps": 12, "percent_of_heat": 1.2}, {"branch": 3, "at": "q = (0, 1/15, 1/7)", "equivalent_wavevectors": 4, "frequency_cm-1": 35, "speed_km_per_s": 4.2, "lifetime_ps": 12, "percent_of_heat": 1.2}], "heat_capacity_weighted_anharmonic_linewidth_percent_of_frequency": 2.3, "cubic_forces_at_classical_thermal_displacements_percent_of_harmonic": 21, "four_phonon_percent_of_heat_carrying_phonons_scattering": 18, "tunnelling_percent_of_conductivity": 6}, "structure": {"cell": {"a": 13.35, "b": 3.936, "c": 10.29, "beta": 129.61}, "sites": [["Tb", "4i", 0.2433, 0, 0.3596], ["Tb", "4i", 0.4422, 0, 0.1516], ["N", "4i", 0.352, 0, 0.6378], ["Se", "2a", 0, 0, 0], ["Se", "4i", 0.166, 0, 0.7721]], "relaxed_in": "r²SCAN", "starting_structure": "a measured one from the Crystallography Open Database"}, "ground_state": {"method": "r²SCAN", "program": "our DFT code", "energy_above_hull_meV_per_atom": 0, "magnetic_order_without_4f_moments": "none"}, "notes_on_the_results": {"notes": ["The direction of the lowest principal value lies 9° from the normal to b and c.", "The conductivity would be 31% higher without four-phonon scattering, and 2% lower in the relaxation-time approximation.", "Our own correction for the longest sound waves, which phono3py's mesh samples poorly, gives 9% of the conductivity.", "The grains' walls are taken to scatter every phonon. The conductivity in grains includes 0.15 W/(m K) of tunnelling, which was calculated again with the walls' scattering added to the modes' widths. The values by axis within one grain include tunnelling.", "Tunnelling isn't calculated again for the mean values without four-phonon scattering and with one isotope of each element, but is held at 0.15 W/(m K).", "By the fitted force constants, the lowest optical mode at Γ is 69 cm⁻¹, with 79% of its kinetic energy on Se (77% on Se2) and 21% on Tb (15% on Tb1); and the lowest mode of the waves that double the cell, at q = (1, 0, 1/2), is 34 cm⁻¹, with 83% of its kinetic energy on Tb (49% on Tb1 and 35% on Tb2) and 13% on Se (11% on Se1). Under 40 cm⁻¹ the fit can be off by tens of cm⁻¹, and can hide a weak instability. A mode can be low because its atoms are heavy, so these shares needn't show which atom is held most loosely.", "A separate calculation of its harmonic spectrum, by frozen waves, found no imaginary mode at its own wavevectors.", "The remaining notes are on the crystal's structure and ground state.", "Learned potentials relaxed some other structures of this formula and put them higher, and DFT didn't calculate them, so one may still be lower."]}, "run_times": {"this_property": ["Drawing of randomly displaced supercells: 1 s on 4 vCPUs (AMD EPYC).", "Our DFT code, r²SCAN single point, 90 runs: from 11 s (45 atoms, 6 k-points) to 28 s (45 atoms, 12 k-points) on 16 vCPUs (AMD EPYC), summing to 25 min.", "Our DFT code, r²SCAN single point, 72 runs: from 14 s (27 atoms, 2×2×2 k-mesh) to 41 s (45 atoms, 5 k-points) on 4 vCPUs (AMD EPYC), summing to 31 min.", "Our DFT code, r²SCAN DFPT permittivity and Born charges with their ground state (9 atoms, 81 k-points, 160-point k-mesh for the field's response in a reduced basis, 576-point k-mesh for the sum of the electric susceptibility): 2.4 min on 16 vCPUs (AMD EPYC).", "phono3py and FourPhonon, phonon Boltzmann transport with three-phonon scattering and randomly sampled four-phonon processes, after a fit of force constants to given forces (9 atoms, 1,050 three-phonon q-points): 5.9 min on 16 vCPUs (Intel Xeon).", "Together these used 11 vCPU-hours."]}}